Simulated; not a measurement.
{"formula": "CsAlP2TeS6", "space_group": "C2", "property": "effective masses", "method": {"name": "r²SCAN+rVV10 without spin–orbit coupling or phonons, as the bare bands' conductivity masses, averaged over each edge's carriers at 300 K", "program": "The DFT code and BoltzTraP2 26.3.1", "known_error": "In our tests against HSE06 with spin–orbit coupling, r²SCAN's mean masses were 8% off for the electrons of 12 semiconductors and 13% off for the holes of nine, which were mostly too light."}, "notes": ["A carrier's mass is the harmonic mean over directions.", "The distance to the next band is the least at one k-point, among the states within 0.1 eV of the edge.", "Spin–orbit coupling on its heavy atoms can change the masses markedly.", "Coordinates of k are in the reciprocal axes of the conventional cell.", "The remaining notes are on the crystal's structure and ground state.", "The gap in r²SCAN+rVV10 is typically 20 to 30% too narrow, by our tests."], "caution": "Some of these results are doubtful; see the notes after them.", "structure": {"cell": {"a": 8.977, "b": 9.474, "c": 7.196, "beta": 96.81}, "sites": [["Cs", "2a", 0, 0, 0], ["Al", "2b", 0, 0.6297, 0.5], ["P", "4c", 0.2101, 0.2783, 0.5756], ["Te", "2b", 0, 0.1072, 0.5], ["S", "4c", 0.1445, 0.4559, 0.7008], ["S", "4c", 0.1483, 0.6606, 0.2421], ["S", "4c", 0.1769, 0.8026, 0.6512]], "relaxed_in": "r²SCAN+rVV10", "starting_structure": "a calculated one from the Open Quantum Materials Database"}, "values": {"electron_mass_mₑ": 1.6, "electron_masses_by_direction_mₑ": {"along b": 0.72, "at 7° from a": 2.8, "at 7° from the normal to the ab plane": 11}, "electron_density_of_states_mass_mₑ": 4.8, "effective_density_of_conduction_states_at_300_K_per_cm3": 2.6e+20, "conduction_bottom_at": "near k = (0.17, 0.49, −0.28)", "distance_to_the_next_conduction_band_eV": 0.22, "hole_mass_mₑ": 0.99, "hole_masses_by_direction_mₑ": {"along b": 0.38, "along a": 2.8, "normal to the ab plane": 25}, "hole_density_of_states_mass_mₑ": 3.6, "effective_density_of_valence_states_at_300_K_per_cm3": 1.7e+20, "valence_top_at": "near k = (0.16, 0, 0.06)", "distance_to_the_next_valence_band_eV": 0.2}, "ground_state": {"method": "r²SCAN+rVV10", "program": "dft", "energy_above_hull_meV_per_atom": 53, "magnetic_order": "none"}, "notes_on_the_results": {"notes": ["HSE06 puts the valence top at Γ, so the holes' masses may differ from these."]}, "run_times": {"this_property": ["r²SCAN+rVV10 single point with band energies, 6 runs (11 atoms, 32 k-points): from 6 s (bands at 56 k-points) to 24 s (bands at 231 k-points) on 16 vCPUs, summing to 80 s.", "r²SCAN+rVV10 single point with band energies (11 atoms, 32 k-points, bands at 2 k-points): 15 s on 4 vCPUs (Intel Xeon).", "BoltzTraP2, band interpolation and Boltzmann transport (11 atoms, 5 bands, 795 irreducible k-points): 19 s on 4 vCPUs (AMD EPYC).", "Together these used 24 vCPU-minutes."]}}